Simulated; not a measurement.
{"formula": "SrAuSi3", "space_group": "I4mm", "property": "relaxed structure and ground state", "method": {"name": "vdW-DF-cx", "program": "VASP 6.6.1", "in_general": "The crystal is relaxed with density functional theory in VASP, a plane-wave PAW code, using vdW-DF-cx, a nonlocal van der Waals functional, with spin. DFT starts from a learned potential's guess (PET-MAD or PET-OMat) where that lies near the starting structure, and from the starting structure too where the guess goes far. A few collinear magnetic orders are tried wherever a moment survives, and the relaxation keeps the starting symmetry unless such an order lowers it. All this is at 0 K, for perfectly ordered crystals, without zero-point energy, spin–orbit coupling or a Hubbard U. VASP gives the energies, forces and stresses, and our own optimiser moves the atoms and the cell, with the stress corrected for the finite cutoff."}, "structure": {"cell": {"a": 4.425, "c": 9.813}, "sites": [["Sr", "2a", 0, 0, 0], ["Au", "2a", 0, 0, 0.3663], ["Si", "2a", 0, 0, 0.6206], ["Si", "4b", 0, 0.5, 0.2432]], "relaxed_in": "vdW-DF-cx", "starting_structure": "a calculated one from the Materials Project", "before_relaxation": {"space_group": "I4mm", "cell": {"a": 4.428, "c": 9.91}, "sites": [["Sr", "2a", 0, 0, 0], ["Au", "2a", 0, 0, 0.3658], ["Si", "2a", 0, 0, 0.6205], ["Si", "4b", 0, 0.5, 0.2432]]}}, "values": {"volume_Å3_per_atom": 19.21, "density_g_per_cm3": 6.38, "formation_energy_eV_per_atom": -0.429, "band_gap_eV": 0.0, "magnetic_order": "none"}, "notes_on_the_results": {"notes": ["Relaxed SrAuSi₃: space group I4mm, 5 atoms in the primitive cell, 19.21 Å³ per atom, 6.38 g/cm³", "Neighbours: Sr has 12 Si (4 at 3.25 and 8 at 3.35 Å) and 4 Au at 3.39 Å [1 more Si at 3.72 Å]. Au has 5 Si (1 at 2.50 and 4 at 2.52 Å) and 4 Sr at 3.39 Å. Si1 has 1 Au at 2.50 Å, 4 Si at 2.52 Å and 4 Sr at 3.35 Å [1 more Sr at 3.72 Å]. Si2 has 2 Si at 2.52 Å, 2 Au at 2.52 Å and 4 Sr (2 at 3.25 and 2 at 3.35 Å) [4 more Si at 3.13 Å].", "Formation energy: −0.429 eV per atom, from fcc Sr (space group Fm-3m), fcc Au (space group Fm-3m) and Si (space group Fd-3m).", "Magnetism: no moments survive from a start with parallel spins.", "Band gap (vdW-DF-cx): none, so it is a metal. The density of states at the Fermi level, averaged over about 0.1 eV, is 0.25 per eV per atom."]}, "run_times": {"this_calculation": ["VASP, vdW-DF-cx single point, 2 runs (5 atoms): 27 s (75 k-points, spin-polarised, light settings) and 31 s (512 k-points) on 16 vCPUs (AMD EPYC).", "The learned potential PET-OMat, finite-difference Hessian to precondition DFT's relaxation, 2 runs (5 atoms): 11 to 12 s each on 4 vCPUs (AMD EPYC).", "VASP, vdW-DF-cx relaxation, 2 runs (5 atoms): 58 s (200 k-points, 3 steps) and 1.7 min (512 k-points, 4 steps) on 16 vCPUs (AMD EPYC).", "VASP, vdW-DF-cx single point with band energies (5 atoms, 512 k-points, bands at 114 k-points): 53 s on 16 vCPUs (AMD EPYC).", "Together these used 74 vCPU-minutes."]}}